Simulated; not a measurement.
{"formula": "SnH2F4", "space_group": "Cc", "property": "spin–orbit splittings at the band edges", "method": {"name": "r²SCAN with spin–orbit coupling", "program": "dft", "known_error": "In our tests on 11 semiconductors with no atom heavier than tellurium, r²SCAN's split-off energies were typically 5% under the measured ones (in Carrier and Wei, arXiv:cond-mat/0403409), while its gaps are usually too narrow, and its spin splittings have had only one test against measurement (Sakano et al., arXiv:1205.3005)."}, "notes": ["The bands, and so the gap, were made self-consistent with spin–orbit coupling, with no atom moved.", "Coordinates of k are in the reciprocal axes of the conventional cell.", "The remaining notes are on the crystal's structure and ground state.", "The gap of a halide in r²SCAN+rVV10 is typically 25 to 35% too narrow, by our tests."], "caution": "The crystal's structure or ground state is in some doubt; see the notes after the results.", "values": {"r²SCAN_gap_without_the_coupling_eV": 4.91, "r²SCAN_gap_with_the_coupling_eV": 4.87, "valence_top_at": "near k = (0.4, 0.02, −0.21)", "conduction_bottom_at": "near k = (0.48, 0.44, −0.1)", "valence_spin_splitting_meV": 2, "conduction_spin_splitting_meV": 34, "conduction_spin_splitting_coefficient_α_eV_Å": 0.21}, "structure": {"cell": {"a": 5.197, "b": 10.201, "c": 7.037, "beta": 102.17}, "sites": [["Sn", "4a", 0, 0.1407, 0], ["H", "4a", 0.0185, 0.4541, 0.6941], ["H", "4a", 0.4179, 0.2586, 0.8759], ["F", "4a", -0.0275, 0.2778, 0.2142], ["F", "4a", 0.2078, 0.4597, 0.6721], ["F", "4a", 0.2811, -0.0547, 0.7248], ["F", "4a", 0.3714, 0.2766, 0.0083]], "relaxed_in": "r²SCAN+rVV10", "starting_structure": "a calculated one from the Alexandria database"}, "ground_state": {"method": "r²SCAN+rVV10", "program": "dft", "energy_above_hull_meV_per_atom": 44, "magnetic_order": "none"}, "notes_on_the_results": {"notes": ["Without the coupling, neither edge is a threefold level that lies clear of the other bands, so no split-off energy is given.", "Spins at the valence edge: the band's two branches lie 1.9 meV apart. The edge is a valley away from the k-points at which time reversal makes them meet, so it has no linear coefficient.", "Spins at the conduction edge: the band's two branches lie 34 meV apart. The edge lies 0.111 Å⁻¹ from the zone-boundary point k = (0.5, 0.5, 0), where time reversal makes them meet, and 10 meV lower than the band there. Near that point they part by 2αk, with a linear coefficient α of 0.21 eV Å roughly along [3 1 1], 0.08 roughly along [2 −1 −1], and next to nothing at right angles to both. The spins mix Rashba's pattern with Dresselhaus's. Their component along any one axis makes up at most 86% of their squared length, with each direction of k weighted by its splitting squared. The points that are equivalent to it, or nearly, have other axes, and over them all the share is 76%. Rashba's pattern makes up 50% of the spins' squared length, with the same weights.", "The remaining notes are on the crystal's structure and ground state.", "The crystal's relaxation moved far from the starting structure.", "Started from a learned potential's guess instead, DFT relaxes the crystal into another form, with space group Cc and 12.37 Å³ per atom, which is 24 meV per atom lower, and which the energy above the hull doesn't count."]}, "run_times": {"this_property": ["r²SCAN single point (14 atoms, 60 k-points): 10 s on 4 vCPUs (Intel Xeon).", "r²SCAN single point (14 atoms, 245 k-points): 10 s on 16 vCPUs (Intel Xeon).", "r²SCAN single point with band energies (14 atoms, 60 k-points, bands at 128 k-points): 13 s on 16 vCPUs (Intel Xeon).", "r²SCAN single point with band energies (14 atoms, 60 k-points, bands at 63 k-points): 18 s on 4 vCPUs (Intel Xeon).", "r²SCAN+SOC single point with band energies (14 atoms, 60 k-points, with a search for the band edges over many further k-points): 28 s on 16 vCPUs (Intel Xeon).", "Together these used 15 vCPU-minutes."]}}